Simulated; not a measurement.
{"formula": "PtZn2Al", "space_group": "Pmmn", "property": "optical response and colour of a metal", "method": {"name": "r²SCAN", "program": "dft", "known_error": "In our tests on 21 metals, its reflectance near 633 nm missed the measured one by 4 percentage points in the median, but by 19 to 28 in copper, TiN and AuAl₂, and in an earlier test by 38 in VN."}, "notes": ["The spectrum is that of independent particles, without local fields or spin–orbit coupling. The free electrons' damping isn't calculated, but taken as 0.1 eV. The transitions between bands are smeared by 0.1 eV, and their lifetimes, which would smooth peaks and dips, are left out.", "A reflectance is a flat surface's at normal incidence, and the colour is that of its mirror reflection in daylight. They and ε are means over polarisations. The film is free-standing and has that mean ε, and the sunlight is AM1.5G. The sphere is far smaller than the wavelength, and a value for a range is a mean over photon energy.", "The lowest plasmon is taken as the first energy at which ε₁ rises through zero with an ε₂ under 2, or under 5 if that zero is sharp. The strongest peak of energy loss can lie far higher. Over 8 eV ε₁ often grazes zero, so the plasmon can be many eV wide, and another zero could have counted. Its energy hasn't been tested against measurement."], "structure": {"origin_choice": 2, "cell": {"a": 4.446, "b": 5.333, "c": 4.797}, "sites": [["Pt", "2a", 0.25, 0.25, 0.1604], ["Zn", "4e", 0.25, 0.0039, 0.6509], ["Al", "2b", 0.25, 0.75, 0.1271]], "relaxed_in": "r²SCAN", "starting_structure": "a calculated one from the Open Quantum Materials Database"}, "values": {"unscreened_plasma_energy_of_free_electrons_eV": 6.53, "least_unscreened_plasma_energy_over_polarisations_eV": 5.64, "polarisation_of_plasmon_and_onset": "along a", "lowest_plasmon_eV": 17.02, "interband_onset_eV": null, "reflectance_percent": {"450 nm": 54, "550 nm": 54, "633 nm": 56, "650 nm": 56}, "permittivity_at_633_nm": {"ε1": -1.6, "ε2": 17}, "interband_ε2": {"0.5 eV": 62, "0.75 eV": 41, "1 eV": 24, "1.25 eV": 18, "1.5 eV": 15, "2 eV": 16, "3 eV": 16, "5 eV": 7.1}, "plasmonic_quality_−ε1/ε2_at_633_nm": 0.1, "colour_CIELAB": {"L*": 79, "a*": 1, "b*": 0, "C*": 1}, "sunlight_absorbed_by_an_opaque_piece_percent": 35, "daylight_through_a_10_nm_film_percent": 25, "width_of_hyperbolic_range_eV": 0.0, "absorption_of_a_small_sphere_in_water_um2_per_um3": {"400 to 700 nm": 15, "700 to 1350 nm": 5.3}, "mean_interband_ε2_from_800_to_2500_nm": 29}, "ground_state": {"method": "r²SCAN", "program": "dft", "energy_above_hull_meV_per_atom": 101, "magnetic_order": "none"}, "notes_on_the_results": {"notes": ["The free electrons' plasma energy is 6.53 eV (7.4 along a, 6.5 along b and 5.6 along c). The plasmon is given for light polarised along a, where the crystal conducts best. With the transitions between bands, the lowest plasmon lies at 17.02 eV, where that polarisation's ε₁ rises through zero and ε₂, with the free electrons' part, is 0.95.", "For light polarised along a, the ε₂ of the transitions between bands is already over 1 at 0.3 eV, the lowest energy that is looked at, so no onset is given. A clear window, in which it stays under 1 just above the plasmon, is looked for only where the plasmon lies under 5 eV.", "At 633 nm, by axis, ε is −9.3 + 12i along a, 0.47 + 20i along b and 4.0 + 18i along c. Depending on the polarisation, it reflects 65% along a, 53% along b and 49% along c, a contrast of 16 points.", "The absorption of a small sphere of it in water has no strong, clear peak between 0.5 and 5 eV, but rises to 74 μm² per μm³ by 5 eV. The sphere's plasmon needs ε₁ near −3.5 and a small ε₂.", "From 1.35 eV to 3.05 eV, ε₁ is negative for one polarisation and positive for another. But to count as hyperbolic it has to be larger in size than ε₂ in both, and no such range is 0.05 eV wide. Within that stretch it comes nearest at 2.28 eV, where ε is −5.8 + 13i along a, −1.4 + 22i along b and 5.9 + 18i along c.", "The remaining notes are on the crystal's structure and ground state.", "Another structure of this formula, one from Alexandria in space group P6_3/mmc, lies 63 meV per atom below the crystal."]}, "run_times": {"this_property": ["r²SCAN single point with independent-particle optics (8 atoms, 504 k-points, 252-point k-mesh for the optics, 92 bands, k·p interpolation between the k-points): 74 s on 4 vCPUs (Intel Xeon)."]}}